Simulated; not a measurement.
{"subject": "A step of wet etching: the Si–C bond of Si(OH)F₂–CH₂SiH₃, attacked in water by HO₂⁻, as an oxidant, with 3 further water molecules", "context": "The cluster is a free molecule that stands for one site of SiC or SiCO, with no lattice to hold it. The etchant is met in the SC-1 clean. Clusters and etchants are crossed systematically, so this needn't be a workable etch, and one step's rate isn't a film's etch rate.", "cluster_smiles": "O[Si:1](F)(F)[CH2:2][SiH3]", "etchant_smiles": "[O-:3][OH:4]", "numbered_atoms": "1 is the centre, 2 leaves it, and 3 or an atom like it attacks, and parts from 4. Protons on N, O, S and halogens are free to move, so the names are of the starting forms.", "total_charge": -1, "method": {"search": "A learned potential (OrbMol-v2), with a correction for the solvent that we fitted to DFT, searched at random for the complexes, intermediates and saddles, with protons passing directly or by way of the other molecules. It kept only paths on which the named etchant breaks the named bond, though a water may bind the centre too, and which leave the cluster's other bonds whole. So an attack by another of the molecules, on another bond or on a capping group may be faster. Most of that search ran on a quicker network that we taught to copy the potential, which then refined the lowest. All structures are closed shells, so no path by way of radicals, or of the solid's own electrons and holes, was searched.", "structures_and_vibrations": "B3LYP-D4 in PySCF, in a C-PCM continuum of water with SMD's radii (but at least 2 Å for metals), then converged the lowest candidates, followed each saddle downhill to both its ends by relaxations in short steps, and gave the vibrations, by differences of its forces. Its basis is def2-SVP on H to F, and def2-TZVP on heavier atoms without the main groups' f functions, with diffuse functions on N, chalcogens and halogens. Every structure, vibration and energy here is from DFT or beyond. ", "energies": "Final energies are single points by PySCF, in the def2-TZVPD basis with density fitting, in SMD's continuum of water at 25 °C, with SMD18's radii for Br and I and at least 2 Å for each metal. Elements past Kr have def2's scalar-relativistic core potentials, and there is no other relativity, no spin–orbit coupling and no counterpoise correction. The second continuum is C-PCM, with 1.2 times the van der Waals radii (1.32 Å for H, and at least 2.4 Å for metals) and no surface tensions. The values in a vacuum are on the same structures. There most ions with two or more negative charges don't bind their last electrons, which only the basis holds in. CCSD(T) is a composite estimate of its basis limit in a vacuum, with ωB97M-V's solvation energy added: Hartree–Fock in quadruple zeta, MP2's correlation extrapolated from triple and quadruple zeta (both by PySCF), and Psi4's DLPNO-CCSD(T) less its local MP2 in triple zeta, with its normal cut-offs, but for a tight one on pairs and looser ones on triples. The bases are jun-cc-pV(n+d)Z for H, B to F and Al to Cl, cc-pwCVnZ for the d block, and aug-cc-pwCVnZ less its highest diffuse shell for the heavier p block, with core potentials from Cu on. The d block's outer cores and the heavier p block's d shells are correlated, and other cores are frozen. On 14 small reactions of ours, the local approximation was 0.014 eV (0.6% of their mean size) from canonical CCSD(T) on average, and at most 0.04 eV (3%), and bound every complex a little too weakly.", "charges_and_bond_orders": "Charges, Wiberg's bond orders (both in intrinsic atomic orbitals) and frontier levels are ωB97M-V's in SMD. Atoms are numbered by their lines in that point's own structure, and angles are in degrees.", "free_energies": "A free energy adds to each method's energy the zero-point and thermal terms of a rigid rotor and harmonic oscillator, with Grimme's free-rotor entropy for soft modes, at 1 mol/L. Each state is the lowest arrangement that was found for it, with no symmetry number or entropy of conformers, so values are for one bond. Changes of conformer and of hydrogen bonds, the moves of protons away from an intermediate's centre or within the reactants' and products' complexes, and a metal's uptake of water are all taken to be fast.", "barriers_and_rates": "The barrier is the largest rise in free energy along the path, from the separate reactants, their complex, or any intermediate that is reached before that rise's top. B3LYP-D4, with estimated thermal terms, judges which minima off the path are so reached. But where such a minimum seemed deep enough to raise the barrier, and its way in lay within about 30 kJ/mol of that top, ωB97M-V at 25 °C settles it for all methods. Every method's barrier is along the path that is lowest by ωB97M-V, which needn't be its own lowest. Rates are Eyring's, with no tunnelling or recrossing. The continuum is that of pure water at 25 °C at every temperature, which is a rough stand-in for a hot or concentrated bath, and its own entropy is counted in the energy. Bringing molecules together costs a gas's entropy here, so a barrier from the separate reactants probably grows too fast with temperature, by roughly 15 kJ/mol in 100 K, and these rates give no reliable activation energy."}, "known_errors": "These calculations missed their check against measurements, in every method. On 31 measured rates of molecules in water, ωB97M-V's barriers are 13 kJ/mol (17%) off on average, which is over a hundredfold in rate. It orders 49 of 53 clearly different pairs of molecules' rates rightly, but its differences are about as far off as the measured ones are large. Against 19 etch rates of Si, Ge and their compounds, each taken as one site's barrier, it's 27 kJ/mol (30%) off, and orders only 16 of 21 clear pairs rightly, so it doesn't predict selectivities. Its 22 activation energies are 30 kJ/mol (51%) too low on average. No molecule tested an oxidation, fluoride's attack on Si, or any bond of Si or Ge but Si–O, and nothing tested HfO₂, ZrO₂, a low-k film or any III–V compound but AlN. In our oxidations by peroxides, ωB97M-V is on average 14 kJ/mol (about 12% of the barrier) above CCSD(T) at 100 highest saddles whose O–O is over 1.7 Å, by up to 49, but on average level with it at 292 shorter ones. So a barrier with a long O–O is probably too high, and its choice between two mechanisms with unlike O–O lengths is unreliable. The products' complex is the lowest oxidised form that was found, which may lie further steps beyond the last saddle. In our own tests, three new searches in place of the one, with an earlier and less thorough way of following them up, moved 102 barriers by 4 kJ/mol (6%) on average, 13 of them by over 10, and by at most 26. Converging and vibrating the structures again in a triple-zeta basis on every atom moved 21 smaller cases' barriers by 1.2 kJ/mol (1.4%) on average, and by at most 4. The forces leave out the grid's response. Adding it, on a finer grid, moved 34 structures' free energies by 0.3 kJ/mol on average (0.4% of a typical barrier), and by at most 3.", "separate_reactants": {"about": "The zero of every level is the cluster alone at 1 mol/L, and the etchant together with its waters at 1 mol/L, each in the continuum. The etchant's waters are arranged as in a further search, for forms with fewer hydrogen bonds, whose softer vibrations lower the free energy. ", "cluster": {"centre": "Si2", "centre's_charge": 1.97, "centre's_neighbours": [{"atoms": "Si2–C5", "group": "CH₂(Si), which leaves", "length_ang": 1.821, "bond_order": 0.82, "charge": -1.16}, {"atoms": "Si2–O1", "group": "OH", "length_ang": 1.62, "bond_order": 0.81, "charge": -0.9, "hydrogen_bonds_accepted": 0, "angle_from_the_leaving_atom": 112}, {"atoms": "Si2–F3", "group": "F", "length_ang": 1.612, "bond_order": 0.63, "charge": -0.58, "hydrogen_bonds_accepted": 0, "angle_from_the_leaving_atom": 111}, {"atoms": "Si2–F4", "group": "F", "length_ang": 1.612, "bond_order": 0.63, "charge": -0.58, "hydrogen_bonds_accepted": 0, "angle_from_the_leaving_atom": 111}], "highest_filled_eV": -11.476, "lowest_empty_eV": 0.779}, "etchant_with_its_waters": {"molecules": "HO₂⁻ + 3 H₂O", "highest_filled_eV": -8.871, "imaginary_modes_counted_as_real_per_cm": ["54i"]}}, "mechanism": "oxidation in several steps", "lowest_path_found": [{"point": "the reactants' complex", "molecules": "Si₂CH₅OF₂⁻ + H₂O₂ + 3 H₂O", "free_energy_at_25_C_kJ_per_mol": {"ωB97M-V": -10.5, "PBE0-D3(BJ)": -13.2, "r²SCAN-D4": -14.5, "LC-ωPBE-D3(BJ)": -6.8, "CCSD(T)": -9.8, "ωB97M-V in C-PCM": -18.5}, "energy_without_thermal_terms_by_ωB97M-V_kJ_per_mol": -85.9, "centre": "Si2", "centre's_charge": 1.9, "centre's_neighbours": [{"atoms": "Si2–C5", "group": "CH₂(Si), which leaves", "length_ang": 1.844, "bond_order": 0.77, "charge": -1.16}, {"atoms": "Si2–O1", "group": "O", "length_ang": 1.575, "bond_order": 0.98, "charge": -1.04, "hydrogen_bonds_accepted": 3, "angle_from_the_leaving_atom": 117}, {"atoms": "Si2–F3", "group": "F", "length_ang": 1.632, "bond_order": 0.59, "charge": -0.6, "hydrogen_bonds_accepted": 0, "angle_from_the_leaving_atom": 107}, {"atoms": "Si2–F4", "group": "F", "length_ang": 1.63, "bond_order": 0.6, "charge": -0.6, "hydrogen_bonds_accepted": 0, "angle_from_the_leaving_atom": 108}]}, {"point": "saddle 1", "what": "Between the two ends of its descents, Si2–O8 forms.", "unstable_mode_per_cm": "67i", "that_mode_mostly_changes": ["Si2–O8"], "free_energy_at_25_C_kJ_per_mol": {"ωB97M-V": 25.1, "PBE0-D3(BJ)": 31.2, "r²SCAN-D4": 21.0, "LC-ωPBE-D3(BJ)": 32.9, "CCSD(T)": 29.2, "ωB97M-V in C-PCM": 25.7}, "energy_without_thermal_terms_by_ωB97M-V_kJ_per_mol": -45.1, "centre": "Si2", "centre's_charge": 1.91, "centre's_neighbours": [{"atoms": "Si2–C5", "group": "CH₂(Si), which leaves", "length_ang": 1.842, "bond_order": 0.79, "charge": -1.14}, {"atoms": "Si2–O1", "group": "OH", "length_ang": 1.624, "bond_order": 0.8, "charge": -0.92, "hydrogen_bonds_accepted": 0, "angle_from_the_leaving_atom": 121}, {"atoms": "Si2–F3", "group": "F", "length_ang": 1.639, "bond_order": 0.58, "charge": -0.61, "hydrogen_bonds_accepted": 0, "angle_from_the_leaving_atom": 103}, {"atoms": "Si2–F4", "group": "F", "length_ang": 1.623, "bond_order": 0.62, "charge": -0.57, "hydrogen_bonds_accepted": 0, "angle_from_the_leaving_atom": 117}, {"atoms": "Si2–O8", "group": "O(O)", "length_ang": 2.565, "bond_order": 0.14, "charge": -0.54, "hydrogen_bonds_accepted": 3, "angle_from_the_leaving_atom": 80}], "other_imaginary_modes_counted_as_real_per_cm": ["18i"]}, {"point": "intermediate 1", "what": "an adduct", "molecules": "Si₂CH₇O₃F₂⁻ + 3 H₂O", "free_energy_at_25_C_kJ_per_mol": {"ωB97M-V": -7.1, "PBE0-D3(BJ)": -1.2, "r²SCAN-D4": -8.0, "LC-ωPBE-D3(BJ)": -0.1, "CCSD(T)": -3.5, "ωB97M-V in C-PCM": -15.0}, "energy_without_thermal_terms_by_ωB97M-V_kJ_per_mol": -91.5, "centre": "Si2", "centre's_charge": 1.86, "centre's_neighbours": [{"atoms": "Si2–C5", "group": "CH₂(Si), which leaves", "length_ang": 1.883, "bond_order": 0.72, "charge": -1.12}, {"atoms": "Si2–O1", "group": "OH", "length_ang": 1.67, "bond_order": 0.72, "charge": -0.94, "hydrogen_bonds_accepted": 0, "angle_from_the_leaving_atom": 122}, {"atoms": "Si2–F3", "group": "F", "length_ang": 1.657, "bond_order": 0.58, "charge": -0.61, "hydrogen_bonds_accepted": 0, "angle_from_the_leaving_atom": 122}, {"atoms": "Si2–F4", "group": "F", "length_ang": 1.723, "bond_order": 0.48, "charge": -0.67, "hydrogen_bonds_accepted": 0, "angle_from_the_leaving_atom": 92}, {"atoms": "Si2–O7", "group": "O(O)", "length_ang": 1.829, "bond_order": 0.49, "charge": -0.55, "hydrogen_bonds_accepted": 1, "angle_from_the_leaving_atom": 87}]}, {"point": "saddle 2", "what": "Between the two ends of its descents, C5–O7 forms, Si2–C5 breaks and O7–O8 breaks.", "unstable_mode_per_cm": "530i", "that_mode_mostly_changes": ["O7–O8", "C5–O7"], "free_energy_at_25_C_kJ_per_mol": {"ωB97M-V": 102.6, "PBE0-D3(BJ)": 85.3, "r²SCAN-D4": 38.6, "LC-ωPBE-D3(BJ)": 134.7, "CCSD(T)": 81.8, "ωB97M-V in C-PCM": 92.9}, "energy_without_thermal_terms_by_ωB97M-V_kJ_per_mol": 33.4, "centre": "Si2", "centre's_charge": 1.93, "centre's_neighbours": [{"atoms": "Si2–C5", "group": "CH₂(Si), which leaves", "length_ang": 2.116, "bond_order": 0.4, "charge": -0.96}, {"atoms": "Si2–O1", "group": "OH", "length_ang": 1.645, "bond_order": 0.74, "charge": -0.95, "hydrogen_bonds_accepted": 0, "angle_from_the_leaving_atom": 93}, {"atoms": "Si2–F3", "group": "F", "length_ang": 1.661, "bond_order": 0.56, "charge": -0.62, "hydrogen_bonds_accepted": 0, "angle_from_the_leaving_atom": 166}, {"atoms": "Si2–F4", "group": "F", "length_ang": 1.642, "bond_order": 0.58, "charge": -0.6, "hydrogen_bonds_accepted": 0, "angle_from_the_leaving_atom": 89}, {"atoms": "Si2–O7", "group": "O(O)", "length_ang": 1.657, "bond_order": 0.68, "charge": -0.56, "hydrogen_bonds_accepted": 0, "angle_from_the_leaving_atom": 69}], "other_changing_bonds": [{"atoms": "C5–O7", "length_ang": 2.18, "bond_order": 0.32}, {"atoms": "O7–O8", "length_ang": 1.798, "bond_order": 0.59}]}, {"point": "the products' complex", "molecules": "Si₂CH₇O₃F₂⁻ + 3 H₂O", "free_energy_at_25_C_kJ_per_mol": {"ωB97M-V": -334.3, "PBE0-D3(BJ)": -320.8, "r²SCAN-D4": -328.3, "LC-ωPBE-D3(BJ)": -326.5, "CCSD(T)": -338.6, "ωB97M-V in C-PCM": -339.9}, "energy_without_thermal_terms_by_ωB97M-V_kJ_per_mol": -422.4, "centre": "Si2", "centre's_charge": 1.94, "centre's_neighbours": [{"atoms": "Si2–C5", "group": "CH₂(O)(Si), which leaves", "length_ang": 2.803, "bond_order": 0, "charge": -0.42}, {"atoms": "Si2–O1", "group": "OH", "length_ang": 1.675, "bond_order": 0.7, "charge": -0.92, "hydrogen_bonds_accepted": 0}, {"atoms": "Si2–F3", "group": "F", "length_ang": 1.73, "bond_order": 0.46, "charge": -0.63, "hydrogen_bonds_accepted": 1}, {"atoms": "Si2–F4", "group": "F", "length_ang": 1.708, "bond_order": 0.49, "charge": -0.65, "hydrogen_bonds_accepted": 0}, {"atoms": "Si2–O7", "group": "O(C)", "length_ang": 1.678, "bond_order": 0.66, "charge": -0.73, "hydrogen_bonds_accepted": 1}, {"atoms": "Si2–O8", "group": "OH", "length_ang": 1.688, "bond_order": 0.67, "charge": -0.88, "hydrogen_bonds_accepted": 1}]}], "barrier": {"at_25_C_kJ_per_mol": {"ωB97M-V": 121.7, "PBE0-D3(BJ)": 98.5, "r²SCAN-D4": 57.0, "LC-ωPBE-D3(BJ)": 149.3, "CCSD(T)": 95.3, "ωB97M-V in C-PCM": 117.9}, "range_over_the_methods_kJ_per_mol": 92.3, "that_range_as_percent_of_ωB97M-V's_barrier": 76, "by_ωB97M-V_it_runs": "from intermediate 2, a side well that is reached more easily than that top, to saddle 2", "its_parts_by_ωB97M-V_kJ_per_mol": {"energy_in_a_vacuum": 162.5, "the_continuum": -20.8, "zero_point_energy": -15.7, "thermal_enthalpy": 3.2, "minus_T_times_entropy": -7.5}, "the_same_rise_by_the_structures'_B3LYP-D4_kJ_per_mol": 88.4}, "rates": [{"celsius": 25, "barrier_by_ωB97M-V_kJ_per_mol": 121.7, "log10_of_the_rate_per_second_with_1_mol_per_L_of_etchant": {"ωB97M-V": -8.5, "PBE0-D3(BJ)": -4.5, "r²SCAN-D4": 2.8, "LC-ωPBE-D3(BJ)": -13.4, "CCSD(T)": -3.9, "ωB97M-V in C-PCM": -7.9}, "log10_of_the_dilute_rate_constant_from_the_separate_reactants_by_ωB97M-V_L_per_mol_s": -5.2}, {"celsius": 80, "barrier_by_ωB97M-V_kJ_per_mol": 120.6, "log10_of_the_rate_per_second_with_1_mol_per_L_of_etchant": {"ωB97M-V": -5.0, "PBE0-D3(BJ)": -1.7, "r²SCAN-D4": 4.6, "LC-ωPBE-D3(BJ)": -9.0, "CCSD(T)": -1.1, "ωB97M-V in C-PCM": -4.4}}], "other_minima": [{"point": "intermediate 2", "what": "an adduct", "molecules": "Si₂CH₇O₂F₂⁻ + H₂O₂ + 2 H₂O", "free_energy_at_25_C_kJ_per_mol": {"ωB97M-V": -19.1, "PBE0-D3(BJ)": -13.3, "r²SCAN-D4": -18.4, "LC-ωPBE-D3(BJ)": -14.6, "CCSD(T)": -13.5, "ωB97M-V in C-PCM": -25.0}, "energy_without_thermal_terms_by_ωB97M-V_kJ_per_mol": -108.2, "centre": "Si2", "centre's_charge": 1.85, "centre's_neighbours": [{"atoms": "Si2–C5", "group": "CH₂(Si), which leaves", "length_ang": 1.871, "bond_order": 0.75, "charge": -1.12}, {"atoms": "Si2–O1", "group": "OH", "length_ang": 1.697, "bond_order": 0.68, "charge": -0.86, "hydrogen_bonds_accepted": 1, "angle_from_the_leaving_atom": 120}, {"atoms": "Si2–F3", "group": "F", "length_ang": 1.71, "bond_order": 0.48, "charge": -0.66, "hydrogen_bonds_accepted": 0, "angle_from_the_leaving_atom": 95}, {"atoms": "Si2–F4", "group": "F", "length_ang": 1.787, "bond_order": 0.43, "charge": -0.65, "hydrogen_bonds_accepted": 1, "angle_from_the_leaving_atom": 92}, {"atoms": "Si2–O10", "group": "OH", "length_ang": 1.697, "bond_order": 0.67, "charge": -0.87, "hydrogen_bonds_accepted": 1, "angle_from_the_leaving_atom": 119}]}], "net_reaction": {"about": "That bond's reaction with the neutral reagent, between separate molecules in the continuum with no explicit water, each at 1 mol/L but for water, which is pure. The path's own products may differ from these, as by taking up water. Against eight measured equilibria, ωB97M-V's net reactions are 28 kJ/mol (109%) too favourable for the four in which HF replaces a borate's OH, and 6 (47%) off on average for the rest.", "smiles": "OO + O[Si](F)(F)C[SiH3] >> O + O[Si](F)(F)OC[SiH3]", "free_energy_at_25_C_kJ_per_mol": {"ωB97M-V": -296.0, "PBE0-D3(BJ)": -288.9, "r²SCAN-D4": -293.0, "LC-ωPBE-D3(BJ)": -292.7, "CCSD(T)": -306.1, "ωB97M-V in C-PCM": -298.4}, "energy_without_thermal_terms_by_ωB97M-V_kJ_per_mol": -311.8}, "other_saddles_or_held_points": {"about": "These are the structures' own B3LYP-D4 energies, with no thermal terms, above the reactants' complex. None is on the paths above.", "list": [{"between": ["the reactants' complex", "intermediate 2"], "is_a_saddle": true, "energy_kJ_per_mol": 58.4, "changing_bonds_ang": ["Si–O 2.26"]}]}, "starts_in_the_search": 8160, "doubts": ["Some of these results are doubtful; see the notes after them."], "series": ["Si–CH₂SiH₃, with OH or F on the centre, in which what changes is the number of F groups on the centre", "Si(OH)F₂–CH₂SiH₃ with each etchant"], "structures_ang": {"the separate cluster": ["O -2.133 -0.373 -1.530", "Si -1.218 0.187 -0.316", "F -1.182 1.797 -0.374", "F -1.950 -0.107 1.090", "C 0.461 -0.518 -0.341", "Si 1.703 0.136 0.915", "H -3.053 -0.086 -1.651", "H 0.880 -0.361 -1.351", "H 0.367 -1.610 -0.201", "H 1.187 -0.039 2.296", "H 1.958 1.580 0.682", "H 2.980 -0.606 0.781"], "the reactants' complex": ["O -0.079 -0.145 -0.763", "Si 0.015 1.142 -1.666", "F 1.418 1.169 -2.499", "F -1.068 1.095 -2.884", "C -0.151 2.773 -0.824", "Si 0.970 3.064 0.653", "O -0.704 -1.259 2.268", "O -1.465 -0.331 1.464", "O -0.633 -2.625 -1.482", "O -1.363 -3.518 0.977", "O 1.860 -0.930 0.983", "H -0.951 -2.142 1.867", "H -1.196 2.877 -0.478", "H 0.024 3.576 -1.561", "H 2.392 2.826 0.294", "H 0.614 2.160 1.774", "H 0.844 4.467 1.128", "H -0.915 -0.234 0.622", "H -0.394 -1.675 -1.264", "H 0.188 -3.024 -1.805", "H -1.070 -3.270 0.059", "H -0.811 -4.274 1.226", "H 1.187 -1.108 1.667", "H 1.288 -0.615 0.242"], "saddle 1": ["O 2.096 -1.249 -0.040", "Si 1.437 -0.227 -1.117", "F 2.228 -0.710 -2.469", "F 2.063 1.268 -1.036", "C -0.335 -0.374 -1.597", "Si -1.085 -2.087 -1.413", "O 1.352 1.553 1.707", "O 0.336 0.830 0.944", "O 0.667 -1.412 2.244", "O -0.704 2.998 -0.301", "O -1.958 1.101 2.350", "H 1.652 -1.389 0.837", "H -0.416 -0.087 -2.660", "H -0.961 0.322 -1.020", "H -0.285 -3.101 -2.148", "H -2.467 -2.095 -1.959", "H -1.144 -2.485 0.016", "H 0.388 -0.538 1.832", "H -1.110 1.033 1.834", "H -0.069 -2.018 2.072", "H -0.335 2.175 0.121", "H -0.911 2.729 -1.208", "H 1.949 1.863 1.003", "H -2.387 1.899 2.006"], "intermediate 1": ["O 0.552 0.456 -2.060", "Si 1.719 0.702 -0.891", "F 2.493 2.167 -0.937", "F 2.912 0.093 -1.975", "C 2.132 -0.605 0.400", "Si 1.284 -2.238 0.078", "O 0.545 1.392 0.331", "O -0.197 2.563 -0.105", "O -0.962 0.275 2.236", "O -2.093 1.013 -1.291", "O -2.981 -0.632 0.667", "H -0.378 0.627 -1.808", "H 3.219 -0.793 0.391", "H 1.856 -0.287 1.417", "H 1.685 -2.814 -1.233", "H 1.627 -3.241 1.125", "H -0.195 -2.093 0.074", "H -1.003 2.153 -0.507", "H -0.358 0.661 1.543", "H -0.439 -0.416 2.670", "H -2.797 1.324 -1.880", "H -2.518 0.408 -0.628", "H -3.822 -0.363 1.067", "H -2.282 -0.351 1.315"], "saddle 2": ["O 1.093 1.584 -0.868", "Si -0.424 1.115 -0.438", "F -0.816 0.264 -1.809", "F -1.541 2.279 -0.749", "C -0.235 1.863 1.533", "Si 0.891 1.015 2.736", "O -0.683 -0.089 0.671", "O -1.013 -1.732 0.019", "O 1.281 -2.255 -1.292", "O 2.304 -0.104 -2.625", "O -3.626 -1.144 -0.441", "H 1.515 1.058 -1.594", "H 0.203 2.800 1.144", "H -1.233 2.066 1.941", "H 2.057 0.397 2.051", "H 0.178 -0.042 3.499", "H 1.449 1.968 3.743", "H -0.967 -2.159 0.891", "H 1.908 -2.561 -0.620", "H 0.441 -2.055 -0.791", "H 1.932 -0.113 -3.520", "H 1.941 -0.917 -2.186", "H -3.978 -1.852 -1.000", "H -2.676 -1.390 -0.294"], "the products' complex": ["O -1.751 2.225 -0.023", "Si -1.154 0.668 0.137", "F -0.134 1.177 1.440", "F -2.205 0.167 -1.113", "C 0.333 -0.276 -2.043", "Si 0.416 1.136 -3.299", "O 0.227 0.210 -0.698", "O -1.858 -0.440 1.199", "O -0.523 -2.272 2.755", "O 1.403 -0.302 3.185", "O 2.529 -0.664 0.571", "H -1.348 2.852 0.594", "H -0.493 -0.962 -2.289", "H 1.266 -0.861 -2.108", "H -0.828 1.944 -3.286", "H 0.614 0.573 -4.661", "H 1.560 2.028 -2.975", "H -2.581 -0.938 0.789", "H -1.005 -1.635 2.171", "H -0.196 -2.959 2.155", "H 0.817 -1.093 3.157", "H 0.884 0.352 2.676", "H 2.311 -0.612 1.525", "H 1.715 -0.318 0.140"], "intermediate 2": ["O -0.492 1.197 -1.261", "Si 0.384 -0.119 -0.644", "F 1.630 0.966 -0.205", "F -1.041 -1.150 -0.960", "C 1.463 -1.142 -1.780", "Si 2.335 -2.555 -0.926", "O -2.056 2.404 1.345", "O -1.297 3.164 0.383", "O -3.272 0.043 0.294", "O 0.258 -0.549 0.992", "O -0.104 1.385 2.848", "H -1.328 0.936 -1.675", "H 2.240 -0.503 -2.232", "H 0.861 -1.572 -2.596", "H 3.238 -2.065 0.151", "H 1.365 -3.498 -0.309", "H 3.168 -3.336 -1.881", "H -0.970 2.460 -0.245", "H -2.845 0.862 0.623", "H -2.552 -0.445 -0.150", "H -0.441 -1.197 1.166", "H 0.673 1.963 2.888", "H 0.132 0.673 2.198", "H -1.347 2.077 1.974"]}, "notes_on_the_results": {"doubts": ["The structures' own method gives a barrier 33 kJ/mol lower, so ωB97M-V's own saddle may lie elsewhere."]}, "run_times": ["search by a learned potential (OrbMol-v2) plus a model of solvation (24 atoms): 654 s on 32 vCPUs (AMD EPYC).", "convergence of saddles, with the descents to their ends, by B3LYP-D4 in C-PCM water, in PySCF, 3 runs (24 atoms): 726 to 1,704 s each on 8 vCPUs (AMD EPYC, Intel Xeon).", "relaxation of the lowest candidates by B3LYP-D4 in C-PCM water, in PySCF, 4 runs (24 atoms): 370 to 470 s each on 8 vCPUs (AMD EPYC, Intel Xeon).", "vibrations by B3LYP-D4 in C-PCM water, in PySCF, 7 runs (13 to 24 atoms): 111 to 755 s each on 16 vCPUs (AMD EPYC).", "search by a learned potential (OrbMol-v2) plus a model of solvation, 3 runs (12 to 13 atoms): 79 to 329 s each on 16 vCPUs (AMD EPYC).", "relaxation of the lowest candidates by B3LYP-D4 in C-PCM water, in PySCF, 5 runs (3 to 13 atoms): 17 to 162 s each on 4 vCPUs (AMD EPYC).", "vibrations by B3LYP-D4 in C-PCM water, in PySCF, 4 runs (3 to 12 atoms): 7 to 220 s each on 4 vCPUs (AMD EPYC).", "search by a learned potential (OrbMol-v2) plus a model of solvation, 2 runs (3 to 4 atoms): 10 to 60 s each on 4 vCPUs (AMD EPYC).", "def2-TZVPD single points in PySCF, in four functionals in SMD water, and in ωB97M-V also in C-PCM and a vacuum, 11 runs (3 to 24 atoms): 18 to 1,556 s each on 4 vCPUs (AMD EPYC, Intel Xeon)."]}